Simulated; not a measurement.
{"formula": "Sr2BiCrO6", "space_group": "C2/m", "property": "refractive index and optical absorption", "method": {"name": "r²SCAN+U by independent particles, moved to HSE06's gap, without excitons, local fields, phonons or spin–orbit coupling", "program": "dft", "known_error": "We have no test on magnets, and in our tests on 54 other crystals with direct gaps over 1.2 eV, it missed the refractive index measured below the gap by 3% on average."}, "notes": ["The onsets share the error of HSE06's gap. In our tests on 44 magnetic insulators of 3d metals, HSE06 missed the measured gap, mostly an edge of absorption, by 0.7 eV on average, and was usually too wide.", "Coordinates of k are in the reciprocal axes of the conventional cell.", "The remaining notes are on the crystal's structure and ground state.", "In our tests on oxides, the gap in r²SCAN with a U missed measured ones by 0.5 eV on average, and was about as often too wide as too narrow.", "r²SCAN+U can choose the wrong magnetic order, or give one to a crystal that really has none."], "caution": "Some of these results are doubtful; see the notes after them.", "values": {"refractive_index_at_long_wavelengths": 2.2, "electronic_permittivity": 4.86, "refractive_index_at_589_nm": 2.4, "refractive_index_at_589_nm_by_polarisation": {"along b": 2.36, "at 4° from c": 2.4, "nearly perpendicular to the bc plane": 2.45}, "birefringence_at_long_wavelengths": 0.047, "birefringence_at_589_nm": 0.091, "abbe_number": null, "onset_of_direct_absorption_at_1_per_μm_eV": 2.3, "onset_above_band_gap_eV": 0.35, "onset_of_direct_absorption_at_10_per_μm_eV": 2.76, "direct_absorption_at_589_nm_per_μm": 0.063, "efficiency_of_an_ideal_solar_cell_0.5_μm_thick_by_direct_absorption_percent": 14.2}, "structure": {"cell": {"a": 9.822, "b": 5.672, "c": 5.75, "beta": 125.5}, "sites": [["Sr", "4i", 0.2484, 0, 0.741], ["Bi", "2a", 0, 0, 0], ["Cr", "2d", 0, 0.5, 0.5], ["O", "4i", 0.2561, 0, 0.1807], ["O", "8j", 0.0419, 0.2553, 0.298]], "relaxed_in": "r²SCAN+U (U = 1 eV on Cr)", "starting_structure": "a calculated one from the Alexandria database"}, "ground_state": {"method": "r²SCAN+U", "program": "dft", "energy_above_hull_meV_per_atom": 83, "magnetic_order": "ferromagnetic"}, "notes_on_the_results": {"notes": ["Every transition is moved up by 1.02 eV, which makes the least direct gap 2.01 eV, as in HSE06. The band gap in HSE06 is 1.94 eV, and without phonons nothing is absorbed between the two.", "The transition across r²SCAN+U's least direct gap, at the zone-boundary point k = (0.5, 0.5, −0.5), is forbidden or nearly so: its Kane energy 2|p|²/m is under 0.01 eV. The first transition at that point whose mean Kane energy is 1 eV or more lies 1.86 eV higher.", "The polarisations' onsets lie close together: their spread, from where one reaches 1 per μm to where all do, is 0.03 eV.", "Up to 9 eV, the mean ε₂, smoothed by 0.1 eV, has peaks of 2.2 at 2.9 eV, 5.4 at 4.3 eV, 2.2 at 6.0 eV and 5.3 at 7.7 eV.", "Light of 589 nm lies above the direct gap, so the index there is the real part of a complex one, which we haven't tested and which can change fast with the wavelength. The mean index rises by 0.1613 from 656 to 486 nm, for an Abbe number of 8.7, which doesn't count, since the crystal absorbs at or near those wavelengths.", "Sunlight (AM1.5G) offers 15.9 mA/cm² above the band gap of 1.94 eV, of which a film 500 nm thick on a mirror, with no reflection at its front, absorbs 9.5 by direct transitions. With only the radiative loss of a perfect absorber with that gap, a film's efficiency would be 14.2%. That is as uncertain as the absorption near the edge.", "The shift exceeds the gap that it corrects, so the strength of the absorption near the edge is uncertain. Where that absorption is strong, the index is uncertain too, even at long wavelengths. In a magnet one shift for all transitions is crude, and those within an ion's own shell, which colour many such crystals, are missing. If p, d or f levels of Bi form a band edge, spin–orbit coupling mixes them, which can brighten a weak or forbidden transition, though not one that parity forbids."]}, "run_times": {"this_property": ["HSE06 single point with band energies (10 atoms, 60 k-points, bands at 4 k-points, spin-polarised): 24 s on 16 vCPUs (AMD EPYC).", "r²SCAN+U single point with independent-particle optics (10 atoms, 384 k-points, 89 bands, k·p interpolation between the k-points, spin-polarised): 39 s on 16 vCPUs (AMD EPYC).", "r²SCAN+U single point with independent-particle optics (10 atoms, 384 k-points, 1 k-point for the optics, 29 empty bands, spin-polarised): 29 s on 16 vCPUs (AMD EPYC).", "Together these used 25 vCPU-minutes."]}}